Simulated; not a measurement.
{"formula": "LaMgPt4Ga2", "space_group": "R-3m", "property": "plasma frequency and Fermi velocity", "method": {"name": "r²SCAN", "program": "The DFT code and BoltzTraP2 26.3.1", "known_error": "In our tests on 28 metals, its plasma frequencies missed the measured ones by 13% in the median and were mostly too high, most of all in the magnets Fe and FeSn, at 1.7 and 2.6 times the measured."}, "notes": ["BoltzTraP2 interpolated the bands from 144 irreducible k-points. The sums over the Fermi surface are at 300 K, without spin–orbit coupling. The plasma frequency is Drude's, unscreened. All electrons are taken to have one mean free path λ, which isn't calculated. Correlations that make electrons heavier are left out."], "values": {"plasma_frequency_eV": 4.94, "rms_fermi_velocity_1e5_m_per_s": 6.87, "resistivity_times_mean_free_path_1e-16_ohm_m2": 15.0, "lowest_plasma_frequency_eV": 3.56, "highest_plasma_frequency_eV": 5.5, "resistivity_times_mean_free_path_along_best_axis_1e-16_ohm_m2": 12.5, "resistivity_times_mean_free_path_along_worst_axis_1e-16_ohm_m2": 24.9}, "structure": {"cell": {"a": 4.311, "c": 26.73}, "sites": [["La", "3a", 0, 0, 0], ["Mg", "3b", 0, 0, 0.5], ["Pt", "6c", 0, 0, 0.1334], ["Pt", "6c", 0, 0, 0.4041], ["Ga", "6c", 0, 0, 0.2382]], "relaxed_in": "r²SCAN", "starting_structure": "a calculated one from the Alexandria database"}, "ground_state": {"method": "r²SCAN", "program": "dft", "energy_above_hull_meV_per_atom": 66, "magnetic_order": "none"}, "notes_on_the_results": {"notes": ["The plasma frequency is 5.50 eV in the ab plane and 3.56 along c, with a root mean square of 4.94. On their own k-mesh, these sums have 0.35 states per eV and atom at the Fermi level.", "The resistivity times λ is 12.5 × 10⁻¹⁶ Ω m² in the ab plane and 24.9 along c, with a harmonic mean of 15.0."]}, "run_times": {"this_property": ["r²SCAN single point with band energies, 2 runs (8 atoms, 392 k-points): 11 s (bands at 66 k-points) and 15 s (bands at 144 k-points) on 4 vCPUs (AMD EPYC).", "r²SCAN single point with band energies (8 atoms, 392 k-points, bands at 320 k-points): 12 s on 16 vCPUs (AMD EPYC).", "BoltzTraP2, band interpolation and Boltzmann transport, 2 runs (8 atoms, 4 bands): 9 s (144 irreducible k-points) and 10 s (66 irreducible k-points) on 4 vCPUs (Intel Xeon).", "Together these used 6.2 vCPU-minutes."]}}